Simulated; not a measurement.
{"formula": "Fe3CoP2", "space_group": "Pmc2_1", "property": "Bader charges", "method": {"name": "r²SCAN, with Bader's analysis of the density", "program": "our DFT code", "known_error": "In our tests on over 100 crystals, our DFT code's and VASP's mean charges of an element differed by 0.01 e in the median, and by about 0.3 e at most, in perchlorates, where our DFT code's match a calculation with all the electrons."}, "notes": ["Sites are numbered by element in the order of the structure's list, and are given only where an element's atoms differ by 0.05 e or more.", "A Bader charge is not an oxidation state: in a salt it's usually smaller, and in an alloy it also counts how the atoms share the space.", "Our own script averages the atoms' charges, and gives any maximum of the density on a bond between two like atoms of a non-metal or metalloid to those atoms.", "Electrons between the atoms, as in an electride, count as an atom's unless the density has a maximum there.", "The remaining notes are on the crystal's structure and ground state.", "r²SCAN puts the magnetic metals Cr, Fe and Co too low in energy beside many of their compounds, so one that has been made can seem unstable, most of all where that element is among its competing phases.", "r²SCAN can give a metal moments that are too large, or that the real one lacks, and can choose the wrong order."], "structure": {"cell": {"a": 3.459, "b": 6.46, "c": 5.877}, "sites": [["Fe", "2a", 0, 0.085, 0], ["Fe", "2a", 0, 0.3149, 0.3784], ["Fe", "2b", 0.5, 0.1855, 0.6724], ["Co", "2b", 0.5, 0.4083, 0.0505], ["P", "2a", 0, 0.3816, 0.7448], ["P", "2b", 0.5, 0.1309, 0.2951]], "relaxed_in": "r²SCAN", "starting_structure": "a guess, made by putting other elements into another crystal's structure, and relaxing or resizing it with learned potentials"}, "values": {"mean_charges_e": {"Fe": 0.35, "Co": 0.37, "P": -0.7}, "charges_of_unlike_sites_e": {"Fe1": 0.69, "Fe2": 0.17, "Fe3": 0.18, "P1": -0.66, "P2": -0.75}, "mean_basin_volumes_Å3": {"Fe": 9.7, "Co": 10.2, "P": 13.1}}, "ground_state": {"method": "r²SCAN", "program": "our DFT code", "energy_above_hull_meV_per_atom": 75, "magnetic_order": "ferromagnetic"}, "notes_on_the_results": {"notes": ["The remaining notes are on the crystal's structure and ground state.", "Another structure of this formula, one from our own calculations in space group Pmc2_1 too but with its atoms arranged differently, lies 72 meV per atom below the crystal."]}, "run_times": {"this_property": ["Our DFT code, r²SCAN single point with Bader charges (12 atoms, 660 k-points, spin-polarised): 1.7 min on 16 vCPUs (AMD EPYC)."]}}